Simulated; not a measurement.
{"formula": "Nb5W2Mo5", "space_group": "C2/m", "property": "relaxed structure and formation energy", "method": {"name": "r²SCAN", "program": "dft", "known_error": "On alloys and other crystals with few anions or none in our tests, it missed measured formation enthalpies by 0.05 eV per atom and volumes by 1.5% on average. Its competing phases and elements may have used any of our builds. Put on one zero, their energies agreed within 0.13 meV per atom in nine of ten, but about one magnetic run in fifty ended in another state."}, "notes": ["A learned potential took the relaxation's first steps, and DFT finished it. No distortion of lower symmetry was looked for, except any that an order of spins or orbitals brings, so the crystal may be unstable against one.", "The values with spin–orbit coupling rest on a further run, with no atom moved. All the others leave it out.", "The hull is built from a list of measured and predicted phases of these elements, in the same method. Most of those were relaxed by a learned potential and then loosely by DFT, which in a few left the potential's cell as it was.", "In our tests the cohesive energies of 22 transition metals missed by 0.4 eV per atom on average, and a compound carries its elements' errors in proportion.", "The states at the Fermi level are averaged over about 0.1 eV.", "A label such as Nb1 counts that element's sites, in the structure's order.", "The formation energy is relative to bcc Nb, bcc W and bcc Mo.", "Our list of phases has no other structure of this formula, so none was compared."], "structure": {"cell": {"a": 9.641, "b": 4.531, "c": 9.643, "beta": 109.59}, "sites": [["Nb", "2a", 0, 0, 0], ["Nb", "4i", 0.1636, 0, 0.5018], ["Nb", "4i", 0.2518, 0, 0.249], ["W", "4i", 0.0826, 0, 0.7541], ["Mo", "2d", 0, 0.5, 0.5], ["Mo", "4i", 0.3317, 0, 0.9985], ["Mo", "4i", 0.419, 0, 0.7525]], "relaxed_in": "r²SCAN", "before_relaxation": {"source": "a calculated one from the Alexandria database", "space_group": "C2/m", "cell": {"a": 9.676, "b": 4.552, "c": 9.692, "beta": 109.49}, "sites": [["Nb", "2a", 0, 0, 0], ["Nb", "4i", 0.1639, 0, 0.5018], ["Nb", "4i", 0.2517, 0, 0.2489], ["W", "4i", 0.0825, 0, 0.7537], ["Mo", "2d", 0, 0.5, 0.5], ["Mo", "4i", 0.3317, 0, 0.9982], ["Mo", "4i", 0.4192, 0, 0.7525]]}}, "values": {"formation_energy_eV_per_atom": -0.076, "energy_above_hull_meV_per_atom": 45, "cohesive_energy_eV_per_atom": 6.43, "band_gap_eV": 0.0, "states_at_fermi_level_per_eV_per_atom": 0.51, "unenhanced_sommerfeld_coefficient_mJ_per_K2_per_mol_of_atoms": 1.21, "density_g_per_cm3": 10.98, "volume_Å3_per_atom": 16.54, "magnetic_order": "none", "formation_energy_with_spin_orbit_eV_per_atom": -0.072, "band_gap_with_spin_orbit_eV": 0.0, "states_at_fermi_level_with_spin_orbit_per_eV_per_atom": 0.51, "dimensions_of_bonding": 3, "is_polar": false, "nearest_neighbours_Å": {"Nb–W": 2.74, "W–Mo": 2.74, "Nb–Mo": 2.76}, "neighbours": {"Nb1": "2 W at 2.74 Å, 10 Mo (4 at 2.78, 4 at 3.19 and 2 at 3.20 Å) and 2 Nb at 2.78 Å", "Nb2": "6 Mo (3 at 2.76 to 2.81 and 3 at 3.24 to 3.25 Å), 2 W at 2.79 Å and 6 Nb at 2.82 to 3.20 Å", "Nb3": "7 Mo (4 at 2.77 to 2.80 and 3 at 3.18 to 3.19 Å), 3 W (2 at 2.78 and 1 at 3.21 Å) and 4 Nb (1 at 2.78, 1 at 2.84 and 2 at 3.20 Å)", "W": "6 Nb (5 at 2.74 to 2.79 and 1 at 3.21 Å) and 8 Mo (3 at 2.74 to 2.76 and 5 at 3.19 to 3.25 Å)", "Mo1": "8 Nb (4 at 2.76, 2 at 2.77 and 2 at 3.25 Å), 2 Mo at 2.80 Å and 4 W at 3.23 Å", "Mo2": "3 W (1 at 2.74 and 2 at 3.19 Å), 5 Mo (4 at 2.77 and 1 at 3.23 Å) and 6 Nb (3 at 2.77 to 2.78 and 3 at 3.19 to 3.20 Å)", "Mo3": "3 W (2 at 2.76 and 1 at 3.25 Å), 3 Mo (2 at 2.77 and 1 at 2.80 Å) and 8 Nb (3 at 2.80 to 2.81 and 5 at 3.18 to 3.24 Å)"}, "lowest_mixture_of_other_formulas": [{"formula": "Nb3W2Mo3", "space_group": "Immm", "share_of_atoms": 0.667, "formation_energy_eV_per_atom": -0.117, "structure_is_by_analogy": true}, {"formula": "NbMo", "space_group": "Pm-3m", "share_of_atoms": 0.333, "formation_energy_eV_per_atom": -0.13, "structure_is_from": "OQMD"}], "energy_above_that_mixture_meV_per_atom": 45}, "notes_on_the_results": {"notes": ["No lower state came from starting with parallel spins."]}, "run_times": {"relaxation_and_ground_state": ["The learned potential PET-MAD, first guess at the structure, which DFT may not use (12 atoms): 12 s on 4 vCPUs (AMD EPYC).", "r²SCAN single point, 2 runs (12 atoms): 16 s (50 k-points, spin-polarised) and 18 s (192 k-points, light settings) on 4 vCPUs (AMD EPYC).", "r²SCAN single point, 3 runs (12 atoms): from 9 s (192 k-points, spin-polarised, light settings) to 22 s (540 k-points) on 16 vCPUs (AMD EPYC), summing to 41 s.", "r²SCAN relaxation, 2 runs (12 atoms, 6 steps): 10 s (192 k-points) and 27 s (540 k-points) on 16 vCPUs (AMD EPYC).", "r²SCAN single point with band energies (12 atoms, 240 k-points, bands at 314 k-points): 20 s on 16 vCPUs (AMD EPYC).", "r²SCAN single point with density of states (12 atoms, 108 k-points, 864-point k-mesh for the density of states): 15 s on 16 vCPUs (AMD EPYC).", "r²SCAN+SOC single point with density of states (12 atoms, 108 k-points, 864-point k-mesh for the density of states): 53 s on 16 vCPUs (AMD EPYC).", "Together these used 47 vCPU-minutes."]}}